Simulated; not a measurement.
{"formula": "Ni8Si", "space_group": "I4/mmm", "property": "magnetic moments under pressure", "method": {"name": "r²SCAN, from cells of slightly less and more volume with the shape and atoms relaxed, at 0 K", "program": "dft", "known_error": "In our tests of r²SCAN on three strongly magnetic metals, the net moment's fall with pressure was within 12% of the measured one in two of them, but three times too small in YFe₂, and in 29 crystals whose d ln m/d ln V was 1 or more, another meta-GGA found no magnetic order in half, and typically differed by a factor of two in the rest."}, "notes": ["The remaining notes are on the crystal's structure and ground state.", "r²SCAN can give a metal moments that are too large, or that the real one lacks, and can choose the wrong order."], "values": {"log_moment_slope_with_log_volume": 2.7, "hydrostatic_bulk_modulus_GPa": 218}, "structure": {"cell": {"a": 7.351, "c": 3.488}, "sites": [["Ni", "8h", 0.3357, 0.3357, 0], ["Ni", "8i", 0.3322, 0, 0], ["Si", "2a", 0, 0, 0]], "relaxed_in": "r²SCAN", "starting_structure": "a calculated one from the Alexandria database"}, "ground_state": {"method": "r²SCAN", "program": "dft", "energy_above_hull_meV_per_atom": 27, "magnetic_order": "ferromagnetic"}, "notes_on_the_results": {"notes": ["With 2% less and more volume (steps of 0.02 in ln V), and the shape and atoms relaxed, in the same magnetic order, the pressure changes by +4.59 and −4.12 GPa, which is a bulk modulus of 218 GPa. Each 1% of volume changes a by 0.35% and c by 0.31%.", "The integral of the spin density's size, which is 0.54 μB per atom, changes by −5.09% when squeezed and by +5.70% when stretched, so d ln m/d ln V is 2.70. The net moment changes by −0.199 and +0.228 μB per formula unit."]}, "run_times": {"this_property": ["r²SCAN relaxation in a fixed cell, 7 runs (9 atoms, 1,029 k-points, spin-polarised): from 11 s (1 step) to 34 s (3 steps) on 16 vCPUs (AMD EPYC), summing to 2.2 min."]}}